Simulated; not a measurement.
{"subject": "Diffusion of one Mo adatom on Ta(110) with In in a quarter of its top layer", "series": ["Adatoms on Ta(110) with In in a quarter of its top layer, in which the adatom changes", "Mo adatoms on Ta(110), with a solute in a quarter of its top layer, in which the solute changes"], "substrate": "The cell has In₄Ta₆₀ and one adatom, in 11.41 × 11.41 Å at 109°, and is 22.5 Å high. It was cut from the bcc crystal (a = 3.294 Å in r²SCAN+rVV10), with close-packed rows along x, and its lowest 32 atoms are held. The added element's arrangement is a chosen model, p(2×2), and wasn't compared with others, such as mixed, clustered or misfitted ones. The clean slab was relaxed in each semilocal method, also from one random shake, which found nothing lower by over 0.02 eV. No other reconstruction was tried, whatever the real face does.", "method": {"r²SCAN+rVV10": "Plane-wave PAW in the DFT code, with a cutoff of 450 eV (the middle of a smooth one), 3 × 3 k-points centred on Γ, Gaussian smearing of 0.15 eV extrapolated to zero, and a dipole correction. Spin is collinear, with a free moment. Each site and saddle is converged to 0.03 eV/Å on DFT's own forces, and each saddle's DFT curvature along its path is negative or nearly zero, unless a doubt says otherwise. Forces had an SCF tolerance of 1e-6 eV an atom, which is looser than the default. Each energy had the default, and the program's search for lower electronic states.", "PBEsol": "Converged in the same way at its own lattice constant (-0.4%), with a cutoff of 420 eV. Its points began at r²SCAN+rVV10's, and it had no search of its own for other sites or paths.", "RPBE": "Converged in the same way at its own lattice constant (+1.4%), with a cutoff of 420 eV. Its points began at r²SCAN+rVV10's, and it had no search of its own for other sites or paths.", "search": "The learned potential PET-MAD-S v1.6.0 and then PET-OMat-S v1.0.0, corrected to this case's 36 r²SCAN+rVV10 points, proposed the structures. From 13 unlike places it found 2 sites and traced 4 paths between sites, and 5 exchanges with one surface atom, of which DFT followed the lowest if it came within about 0.6 eV of the hops. Every energy here is DFT's, but which sites a saddle joins, and the stability of each point in other directions, rest on that corrected potential.", "left_out": "The energies have no zero-point or thermal part, and no spin–orbit coupling. The cell is neutral, and the surface has no defects but those named."}, "known_errors": ["No measurement on a strained, capped, alloyed or partly covered metal was compared. Against 87 measured barriers on flat faces, mostly of metals, r²SCAN+rVV10's median error is 26% (0.08 eV), more often too high than too low, which misses our mark of 20%. Between cases that share an adatom or a substrate and differ by over 0.1 eV, it has the right order in 169 of 186 pairs, with a mean error of 47% of the mean difference. The measurements have errors too, and those of different laboratories sometimes differ severalfold. On the 67 that all three have, the median errors are 25% in r²SCAN+rVV10, 26% in PBEsol and 19% in RPBE.", "Against 26 measured adsorption energies of metal atoms, nearly all on metals, r²SCAN+rVV10's median error is 26% (0.53 eV; always guessing the measured median gives 15%), and it binds too strongly in 21. That misses our mark of 10%.", "A harder search from other starts, begun on another potential, was made for 24 random cases of this sort. It changed none of 31 barriers by over 0.03 eV, and 2 more had a value in only one of the searches. Rearranged structures are only met by chance, and it met one over 0.1 eV below the usual search's lowest in 1 of those cases. In one its lowest site was 1.6 eV (20%) higher.", "In 15 random cases on flat metals, two more layers with a finer k-mesh and more vacuum changed barriers by a mean of 0.01 eV (2% of their mean size) and at most 0.03 eV, and adsorption energies by a mean of 0.04 eV (1% or less of their mean size) and at most 0.14 eV. In 1 case the larger cell gave no barrier. In one more the two cells' lowest sites were unlike structures, 2.8 eV apart.", "In 11 random cases on flat metals, a wider cell changed barriers by a mean of 0.01 eV (3% of their mean size) and at most 0.07 eV, and adsorption energies by a mean of 0.04 eV (1% of their mean size) and at most 0.11 eV. In one more the two cells' lowest sites were unlike structures, 1.1 eV apart."], "meanings": "An adsorption energy is from the clean slab and the free atom, and is negative where the atom binds. A barrier for hopping is the highest saddle on the lowest route that was found from the adatom's lowest site to a copy of it, less that site's energy. A structure counts as rearranged, and not as a site, if an atom of the slab has left its place, or if the adatom lies over 2 Å below where it would touch the slab from above (by covalent radii). In an exchange the adatom takes a surface atom's place, and that atom becomes the adatom. Its barrier also counts from the lowest site.", "energies_eV": {"barrier for hopping, in the easiest direction": {"r²SCAN+rVV10": 1.381, "PBEsol": 1.655, "RPBE": 1.575}, "barrier for exchange with a surface atom": {"r²SCAN+rVV10": 0.925, "PBEsol": 0.931, "RPBE": 0.807}, "adsorption energy": {"r²SCAN+rVV10": -4.197, "PBEsol": -5.329, "RPBE": -4.163}, "energy after an exchange, from the adatom's lowest site": {"r²SCAN+rVV10": -1.874}}, "agreement_between_methods": ["The barrier for hopping spans 0.274 eV among these 3 methods, or 18% of their mean size.", "The adsorption energy spans 1.166 eV among these 3 methods, or 26% of their mean size.", "Of the easiest hop and exchange, exchange is lower in r²SCAN+rVV10, PBEsol and RPBE.", "They agree on the sign of each energy that more than one of them gives."], "rates_per_second": {"about": "At 25, 100, 250 and 400 °C, for crossing one copy of that saddle from the site that its barrier counts from, by transition-state theory with no tunnelling or recrossing. Every method takes r²SCAN+rVV10's prefactors, which treat the adatom alone, on a held slab, as a quantum harmonic oscillator. The prefactors haven't been checked against measurements, and an error of 0.1 eV in a barrier changes a rate 49-fold at 25 °C and 5.6-fold at 400 °C.", "hopping, in the easiest direction": {"prefactor": "8.7e12, 8.5e12, 8.4e12, 8.4e12 (from vibrations of 3.7, 3.7 and 6.2 THz at the site, and 2.5 and 4.0 THz across the saddle)", "r²SCAN+rVV10": "3.9e-11, 1.9e-6, 4.2e-1, 3.8e2", "PBEsol": "9.2e-16, 3.8e-10, 9.6e-4, 3.4e0", "RPBE": "2.1e-14, 4.6e-9, 5.7e-3, 1.4e1", "fastest_over_slowest": "4.3e4, 5.0e3, 4.4e2, 1.1e2"}, "exchange with a surface atom": {"prefactor": "8.7e12, 8.5e12, 8.4e12, 8.4e12 (assumed to be that for hopping in the easiest direction, so these rates may be tenfold off or more)", "r²SCAN+rVV10": "2.0e-3, 2.7e0, 1.0e4, 9.9e5", "PBEsol": "1.6e-3, 2.3e0, 9.0e3, 9.0e5", "RPBE": "2.0e-1, 1.1e2, 1.4e5, 7.6e6", "fastest_over_slowest": "1.2e2, 47, 16, 8.5"}}, "routes_in_r²SCAN+rVV10": {"barrier for hopping, in the easiest direction": "Routes of this height span the whole plane. On the corrected potential one of them has 2 moves, of 2.4 and 3.4 Å, and advances by (-1.9, 5.4) Å.", "barrier for exchange with a surface atom": "On the corrected potential the In atom that is pushed out ends 3.7 Å from where the adatom was."}, "sites_and_saddles_in_r²SCAN+rVV10": {"lowest site": {"place": "0.4 Å from a long bridge (the lattice's own site)", "nearest_neighbours_A": "2 Ta at 2.50, 1 Ta at 2.58", "height_over_the_clean_slab's_outermost_atom_A": 1.26, "most_displaced_atom_of_the_slab": "In, by 0.18 Å", "adatom's_Bader_charge_e": -0.44, "adatom's_Hirshfeld_moment_muB": 0.0, "change_in_the_work_function_eV": -0.24, "atoms_around_the_adatom_A": "Mo 0.00 0.00 0.00; Ta -0.69 -1.58 -1.81; Ta 1.26 1.18 -1.81; Ta -1.65 1.17 -1.61; In 2.17 -1.53 -1.08; Ta 0.28 -0.19 -4.06; In -3.56 -1.54 -1.29; In 0.27 3.87 -1.29"}, "saddle of the hop": {"energy_over_the_lowest_site_eV": 1.381, "place": "0.7 Å from a short bridge", "nearest_neighbours_A": "1 Ta at 2.40", "height_over_the_clean_slab's_outermost_atom_A": 1.66, "most_displaced_atom_of_the_slab": "In, by 0.17 Å", "adatom's_Bader_charge_e": -0.09, "adatom's_Hirshfeld_moment_muB": 3.05, "cell's_moment_muB": 3.53, "change_in_the_work_function_eV": -0.43, "adatom's_rough_share_of_the_motion_along_the_path": 0.91, "atoms_around_the_adatom_A": "Mo 0.00 0.00 0.00; Ta 0.79 -0.12 -2.27; In -2.18 -0.07 -1.78; Ta -0.20 2.52 -1.99; Ta -1.12 -2.74 -2.17; Ta 1.73 -2.81 -2.02; In 3.62 -0.14 -1.68"}, "saddle of the exchange": {"energy_over_the_lowest_site_eV": 0.925, "nearest_neighbours_A": "1 Ta at 2.41, 1 Ta at 2.56, 1 Ta at 2.57", "height_over_the_clean_slab's_outermost_atom_A": 0.86, "most_displaced_atom_of_the_slab": "In, by 1.62 Å, with its neighbours 1 Mo at 2.70, 1 Ta at 2.87, 1 Ta at 2.88, 1 Ta at 2.92 Å", "adatom's_Bader_charge_e": -0.5, "adatom's_Hirshfeld_moment_muB": 0.0, "change_in_the_work_function_eV": -0.15, "adatom's_rough_share_of_the_motion_along_the_path": 0.25, "atoms_around_the_adatom_A": "Mo 0.00 0.00 0.00; Ta -1.15 -1.61 -1.37; Ta 1.79 -1.26 -1.33; Ta -1.79 1.28 -1.32; In 1.53 2.20 0.38; Ta 0.03 0.05 -3.37; Ta 3.62 1.36 -1.42; Ta 0.07 3.89 -1.42"}, "end of the exchange": {"energy_over_the_lowest_site_eV": -1.874, "nearest_neighbours_A": "4 Ta at 2.68, 1 Ta at 2.74, 1 Ta at 2.76, 1 In at 2.84", "height_over_the_clean_slab's_outermost_atom_A": -0.48, "most_displaced_atom_of_the_slab": "In, by 2.46 Å, with its neighbours 1 Mo at 2.84, 1 Ta at 2.85, 2 Ta at 3.12 Å", "place": "in the place of the atom that it pushed out", "adatom's_Bader_charge_e": -0.73, "adatom's_Hirshfeld_moment_muB": 0.0, "change_in_the_work_function_eV": -0.05, "atoms_around_the_adatom_A": "Mo 0.00 0.00 0.00; Ta -2.68 -0.05 -0.01; Ta 0.85 -2.54 -0.01; Ta 2.68 0.06 0.02; Ta -0.83 2.55 0.02; Ta -0.94 -1.33 -2.20; Ta 0.97 1.37 -2.20; In 0.98 1.38 2.28; Ta 1.93 -1.34 -2.25; Ta -1.90 1.37 -2.25; Ta -1.96 -2.77 0.06; Ta 1.99 2.82 0.04"}, "other site 1": {"energy_over_the_lowest_site_eV": 0.065, "place": "0.4 Å from a long bridge (the lattice's own site)", "nearest_neighbours_A": "1 Ta at 2.37, 2 Ta at 2.62", "height_over_the_clean_slab's_outermost_atom_A": 1.05, "most_displaced_atom_of_the_slab": "Ta, by 0.48 Å", "adatom's_Bader_charge_e": -0.44, "adatom's_Hirshfeld_moment_muB": 0.0, "change_in_the_work_function_eV": -0.25, "atoms_around_the_adatom_A": "Mo 0.00 0.00 0.00; Ta 0.98 1.39 -1.64; Ta 1.55 -1.52 -1.47; Ta -1.95 0.95 -1.47; In -1.38 -1.95 -1.17; Ta -0.20 -0.29 -3.68"}}, "clean_surface": {"work_function_eV": {"r²SCAN+rVV10": 4.57, "PBEsol": 4.52, "RPBE": 4.28}, "top_layer's_d_band_centre_from_the_Fermi_level_eV": {"r²SCAN+rVV10": {"Ta": 1.18}}}, "free_atom": {"moment_muB": {"r²SCAN+rVV10": 6.0, "PBEsol": 6.0, "RPBE": 6.0}}, "run_times": ["r²SCAN+rVV10 relaxation of a bulk metal in the DFT code (1 atoms): 12 s on 8 vCPUs (AMD EPYC).", "r²SCAN+rVV10 relaxation of a clean slab (64 atoms): 831 s on 16 vCPUs (AMD EPYC).", "search for sites and paths on the learned potential PET-MAD-S v1.6.0 (65 atoms): 681 s on 8 vCPUs (AMD EPYC).", "r²SCAN+rVV10 single points that steer the search in the DFT code, 10 runs (65 atoms): 436 to 1,256 s each on 16 vCPUs (AMD EPYC, Intel Xeon).", "search for sites and paths on the learned potential PET-OMat-S v1.0.0, corrected to the DFT points so far, 3 runs (65 atoms): 262 to 337 s each on 8 vCPUs (AMD EPYC, Intel Xeon).", "r²SCAN+rVV10 points that settle a minimum, and its search for lower states, in the DFT code, 3 runs (65 atoms): 1,217 to 4,142 s each on 16 vCPUs (AMD EPYC, Intel Xeon).", "r²SCAN+rVV10 points that settle a saddle, and its search for lower states, in the DFT code, 2 runs (65 atoms): 5,702 to 6,184 s each on 16 vCPUs (Intel Xeon).", "r²SCAN+rVV10 single point of a clean slab, with the search for lower states, in the DFT code (64 atoms): 963 s on 16 vCPUs (AMD EPYC).", "r²SCAN+rVV10 states of a free atom in the DFT code (1 atoms): 25 s on 8 vCPUs (AMD EPYC).", "r²SCAN+rVV10 single points for the adatom's vibrations in the DFT code, 2 runs (65 atoms): 912 to 1,221 s each on 16 vCPUs (AMD EPYC, Intel Xeon).", "PBEsol relaxation of a bulk metal in the DFT code (1 atoms): 8 s on 8 vCPUs (AMD EPYC).", "PBEsol relaxation of a clean slab, 2 runs (64 atoms): 64 to 1,474 s each on 16 vCPUs (Intel Xeon).", "PBEsol single point of a clean slab, with the search for lower states, in the DFT code (64 atoms): 569 s on 16 vCPUs (Intel Xeon).", "PBEsol states of a free atom in the DFT code (1 atoms): 10 s on 8 vCPUs (AMD EPYC).", "PBEsol points that settle a minimum, and its search for lower states, in the DFT code, 2 runs (65 atoms): 866 to 1,098 s each on 16 vCPUs (Intel Xeon).", "PBEsol points that settle a saddle, and its search for lower states, in the DFT code, 2 runs (65 atoms): 1,019 to 1,980 s each on 16 vCPUs (Intel Xeon, Intel Xeon 6975P-C).", "RPBE relaxation of a bulk metal in the DFT code (1 atoms): 9 s on 8 vCPUs (AMD EPYC).", "RPBE relaxation of a clean slab, 2 runs (64 atoms): 52 to 456 s each on 16 vCPUs (AMD EPYC).", "RPBE single point of a clean slab, with the search for lower states, in the DFT code (64 atoms): 601 s on 16 vCPUs (Intel Xeon).", "RPBE states of a free atom in the DFT code (1 atoms): 9 s on 8 vCPUs (AMD EPYC).", "RPBE points that settle a minimum, and its search for lower states, in the DFT code, 2 runs (65 atoms): 645 to 839 s each on 16 vCPUs (AMD EPYC, Intel Xeon).", "RPBE points that settle a saddle, and its search for lower states, in the DFT code, 2 runs (65 atoms): 778 to 1,769 s each on 16 vCPUs (AMD EPYC)."]}